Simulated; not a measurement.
{"formula": "BiP2O7", "space_group": "P2_1/c", "property": "relaxed structure and formation energy", "method": {"name": "r²SCAN", "program": "dft", "known_error": "On oxides and halides in our tests, it missed measured formation enthalpies by 0.07 eV per atom and volumes by 1% on average. Its competing phases and elements may have used any of our builds. Put on one zero, their energies agreed within 0.13 meV per atom in nine of ten, but about one magnetic run in fifty ended in another state."}, "notes": ["The values with spin–orbit coupling rest on a further run, with no atom moved. All the others leave it out. In our tests on four compounds of Pb, formation energies lay 0.12 eV per atom below measured enthalpies on average without the coupling, and 0.03 below with it.", "The hull is built from a list of measured and predicted phases of these elements, in the same method. Most of those were relaxed by a learned potential and then loosely by DFT, which in a few left the potential's cell as it was.", "Without spin–orbit coupling, which lowers free atoms of Tl, Pb, Bi and Po, the cohesive energy is too high.", "A label such as P1 counts that element's sites, in the structure's order.", "The formation energy is relative to rhombohedral Bi, black P (measured enthalpies usually start from red P or else from white P, which lies higher) and O₂ molecules."], "caution": "Some of these results are doubtful; see the notes after them.", "structure": {"cell": {"a": 7.185, "b": 8.602, "c": 10.017, "beta": 107.56}, "sites": [["Bi", "4e", 0.2192, 0.2346, 0.0065], ["P", "4e", 0.038, 0.5819, 0.2951], ["P", "4e", 0.4238, 0.0255, 0.7899], ["O", "4e", -0.008, 0.7243, 0.3695], ["O", "4e", 0.0101, 0.0707, 0.8631], ["O", "4e", 0.0746, 0.0774, 0.3609], ["O", "4e", 0.2651, 0.5978, 0.3083], ["O", "4e", 0.3843, 0.0625, 0.1674], ["O", "4e", 0.3778, 0.0671, 0.635], ["O", "4e", 0.4224, 0.1656, 0.8823]], "relaxed_in": "r²SCAN", "before_relaxation": {"source": "a calculated one from the Materials Project", "space_group": "P2_1/c", "cell": {"a": 7.179, "b": 8.861, "c": 9.842, "beta": 105.78}, "sites": [["Bi", "4e", 0.2181, 0.2311, 0.0063], ["P", "4e", 0.056, 0.5842, 0.2926], ["P", "4e", 0.4397, 0.034, 0.7808], ["O", "4e", 0.0222, 0.7213, 0.3784], ["O", "4e", 0.0248, 0.0674, 0.8589], ["O", "4e", 0.0658, 0.0842, 0.3623], ["O", "4e", 0.2812, 0.5936, 0.2917], ["O", "4e", 0.3656, 0.0446, 0.1625], ["O", "4e", 0.4138, 0.0767, 0.6248], ["O", "4e", 0.4137, 0.1739, 0.8666]]}}, "values": {"formation_energy_eV_per_atom": -1.931, "energy_above_hull_meV_per_atom": 116, "cohesive_energy_eV_per_atom": 4.83, "band_gap_eV": 0.0, "states_at_fermi_level_per_eV_per_atom": 0.2, "unenhanced_sommerfeld_coefficient_mJ_per_K2_per_mol_of_atoms": 0.46, "density_g_per_cm3": 4.31, "volume_Å3_per_atom": 14.76, "magnetic_order": "none", "formation_energy_with_spin_orbit_eV_per_atom": -1.875, "band_gap_with_spin_orbit_eV": 0.0, "states_at_fermi_level_with_spin_orbit_per_eV_per_atom": 0.19, "dimensions_of_bonding": 3, "is_polar": false, "nearest_neighbours_Å": {"P–O": 1.52, "Bi–O": 2.21}, "neighbours": {"Bi": "6 O at 2.21 to 2.26 Å [BiO₆ octahedron, angles 83 to 102°]", "P1 and P2": "4 O at 1.52 to 1.61 Å", "O1, O2, O3, O5, O6 and O7": "1 P at 1.52 to 1.53 Å and 1 Bi at 2.21 to 2.26 Å (P–O–Bi 126 to 140°)", "O4": "2 P at 1.60 and 1.61 Å (132° apart)"}, "lowest_mixture_of_other_formulas": [{"formula": "Bi2P4O13", "space_group": "C2/c", "share_of_atoms": 0.95, "formation_energy_eV_per_atom": -2.153, "structure_is_from": "the Materials Project"}, {"formula": "O2", "space_group": "C2/m", "share_of_atoms": 0.05, "formation_energy_eV_per_atom": -0.028, "structure_is_from": "the Materials Project"}], "energy_above_that_mixture_meV_per_atom": 116}, "notes_on_the_results": {"notes": ["DFT reaches this structure both by itself and after a learned potential has taken the relaxation's first steps. No distortion of lower symmetry was looked for, except any that an order of spins or orbitals brings, so the crystal may be unstable against one.", "The states at the Fermi level are averaged over about 0.1 eV. Its bands overlap so little that this average may be what gives it most of them, so they and the Sommerfeld coefficient are only rough.", "Through its 6 O, Bi shares corners with 6 P. Through its 4 O, each P shares corners with 3 Bi and 1 P (P–O–P 132°).", "Another structure of this formula, one from the Materials Project in space group P2_1, lies 7 meV per atom below the crystal. That structure has a formation energy of −1.938 eV per atom and 15.2 Å³ per atom, and is listed with 20 atoms in its primitive cell. On its own mesh of k-points, that structure's gap is zero in r²SCAN.", "No moments survive from a start with parallel spins.", "It has no gap, as the valence and conduction bands overlap, by at least 0.06 eV.", "With spin–orbit coupling it has no gap, as the valence and conduction bands overlap by at least 0.06 eV. Without it there is none, as they overlap by at least 0.06 eV. The two overlaps come from different k-points, so a change in them needn't all be the coupling's.", "Its bands, in r²SCAN, touch or overlap only slightly, and that functional can close a real gap."]}, "run_times": {"relaxation_and_ground_state": ["The learned potential PET-MAD, first guess at the structure, which DFT may not use (40 atoms): 28 s on 4 vCPUs (AMD EPYC).", "r²SCAN single point, 5 runs (40 atoms): from 8 s (36 k-points, light settings) to 30 s (144 k-points) on 16 vCPUs (AMD EPYC), summing to 84 s.", "r²SCAN relaxation, 2 runs (40 atoms, 8 steps): 21 s (24 k-points) and 36 s (72 k-points) on 16 vCPUs (AMD EPYC).", "r²SCAN single point with band energies, 3 runs (40 atoms, 72 k-points): from 15 s (bands at 30 k-points) to 39 s (bands at 53 k-points) on 16 vCPUs (AMD EPYC), summing to 86 s.", "r²SCAN single point with density of states (40 atoms, 36 k-points, 288-point k-mesh for the density of states): 38 s on 16 vCPUs (AMD EPYC).", "r²SCAN+SOC single point with density of states (40 atoms, 36 k-points, 288-point k-mesh for the density of states): 23 min on 16 vCPUs (AMD EPYC).", "r²SCAN+SOC single point with band energies (40 atoms, 36 k-points, bands at 14 k-points): 46 s on 16 vCPUs (AMD EPYC).", "Together these used 7.6 vCPU-hours."]}}